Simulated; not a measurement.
{"formula": "ZnTa2O6", "space_group": "Pbcn", "property": "point defect", "of": {"defect": "N on O's site", "site": ["O", "8d", 0.239, 0.2106, 0.0738]}, "method": {"name": "HSE06 supercell at one k-point, with the atoms held where r²SCAN left them after a search in PBEsol, and corrected for its size", "program": "VASP 6.6.1, with our DFT code for the band gap and the permittivities, and pydefect 0.10.1 for the correction", "known_error": "Only two deep acceptors' levels were checked, which were 0.06 and 0.13 eV deeper than measured."}, "notes": ["Each charge's spin was chosen at a k-point that splits degenerate levels, and in PBEsol unless another came close there, so a higher one may be the true one. Only the nearest neighbours are listed, so longer bonds may be left out.", "The remaining notes are on the crystal's structure and ground state.", "In a wide-gap oxide of Ti, V, Nb, Ta, Mo or W, the gap in r²SCAN is typically 0 to 15% below the measured edge of absorption, by our tests."], "caution": "Some of these results are doubtful; see the notes after them.", "values": {"host_band_gap_eV": 4.65, "stable_charges": [1, 0, -1], "transition_levels": [{"charges": "+1/0", "above_valence_band_eV": 1.35, "below_conduction_band_eV": 3.3}, {"charges": "0/-1", "above_valence_band_eV": 1.56, "below_conduction_band_eV": 3.1}]}, "structure": {"cell": {"a": 4.707, "b": 17.119, "c": 5.059}, "sites": [["Zn", "4c", 0, 0.1022, 0.25], ["Ta", "4c", 0, 0.444, 0.25], ["Ta", "4c", 0, 0.7802, 0.25], ["O", "8d", 0.2187, 0.4646, 0.5719], ["O", "8d", 0.2299, 0.1286, 0.5987], ["O", "8d", 0.239, 0.2106, 0.0738]], "relaxed_in": "r²SCAN", "starting_structure": "a measured one from the Crystallography Open Database"}, "ground_state": {"method": "r²SCAN", "program": "our DFT code", "energy_above_hull_meV_per_atom": 0, "magnetic_order": "none"}, "notes_on_the_results": {"notes": ["Charges from +1 to −1 were calculated, in a supercell of 144 atoms whose images lie 10.1 Å apart. There, at one mean-value k-point, away from Γ, VASP relaxed 13 defect structures with PBEsol, and then, with r²SCAN, the best at each charge that the defect held. A relaxation stops, often at its first step in the second functional, once it is predicted to gain under 4 meV more in the first or 8 meV in the second, and that gain is counted. One that runs out of steps may have up to 50 meV left. The size correction (after Kumagai and Oba) uses a static permittivity of 27 to 52 by axis. Of three sites it is on the one that is lowest at a charge of −1, by 0.14 and 0.32 eV in PBEsol. Its other charges were started only there, and on another site its levels may differ.", "VASP then ran HSE06 on three of the defect's structures and on the perfect cell, with the atoms held. Those are the states that were stable in r²SCAN or might become so, and the hybrid hasn't tested any other charge. The valence-band top is the perfect cell's highest level, moved by r²SCAN's step from its k-point to the true top, and the gap of 4.7 eV is HSE06's by our DFT code. These values leave out spin–orbit coupling, which narrows the ground state's gap by 0.09 eV.", "As the Fermi level rises through the gap, the defect's charge goes from +1 to 0, then −1. (+1/0) lies 1.35 eV above the valence-band top and 3.30 eV below the conduction-band bottom. (0/−1) lies 1.56 eV above the valence-band top and 3.10 eV below the conduction-band bottom.", "Counting from the valence-band top, the study from r²SCAN's energies, in the same gap, has (+1/0) at 1.41 eV; (0/−1) at 1.58 eV.", "At a charge of −1, it has 2 Ta at 1.92 Å and 1 Zn at 2.12 Å, where O had 2 Ta at 1.93 to 1.99 Å and 1 Zn at 2.35 Å. At a charge of 0, with one unpaired electron and 75% of the atoms' spin on one N, it has 2 Ta at 2.04 to 2.08 Å and 1 Zn at 2.14 Å, where O had 2 Ta at 1.93 to 1.99 Å and 1 Zn at 2.35 Å. At a charge of +1, with two unpaired electrons and 72% of the atoms' spin on one N, it has 2 Ta at 2.18 Å and 1 Zn at 2.30 Å, where O had 2 Ta at 1.93 to 1.99 Å and 1 Zn at 2.35 Å.", "The charge 0 is stable by only 0.10 eV, which is within this method's error, so it may not be stable at all. In such a compound of Ta, HSE06's gap may be too wide as well as too narrow, and the levels' depths err with it."]}, "run_times": {"this_property": ["Our DFT code, r²SCAN single point (36 atoms, 24 k-points): 17 s on 4 vCPUs (AMD EPYC).", "Our DFT code, HSE06 single point with band energies (36 atoms, 18 k-points, bands at 5 k-points): 3.6 min on 16 vCPUs (AMD EPYC).", "Our DFT code, r²SCAN single point with band energies (36 atoms, 50 k-points, bands at 4 k-points): 11 s on 16 vCPUs (AMD EPYC).", "Our DFT code, r²SCAN DFPT Γ-point phonons, permittivity and Born charges with their ground state (36 atoms, 24 k-points, further k-points of its own for the field's response): 2.3 min on 16 vCPUs (AMD EPYC).", "pydefect, finite-size charge corrections, 14 runs: 2 to 4 s each on 4 vCPUs, summing to 40 s.", "Its runs, timed or not, include those on the perfect crystal, and the semilocal search for the defect's structures."]}}